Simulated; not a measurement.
{"formula": "Sc3Co2In", "space_group": "P4/mmm", "property": "magnetocrystalline anisotropy and orbital moments", "method": {"name": "r²SCAN with spin–orbit coupling, in the projected form, by second variation, summed by tetrahedra", "program": "dft", "known_error": "On 20 ferromagnetic metals in our tests, given their measured structures and orders, it had the measured easy direction for 16 and the anisotropy constant within a factor of two for 10, but another order can reverse its sign. r²SCAN has no unique form for spins that can tilt. On 60 random magnets with small cells, in the DFT code but with smearing, older PAW data and coarser k-meshes, the spin–orbit part in its multicollinear form, which we trust less, differed from the projected form's by a median of 21%, and had the other sign for 6. In the projected form, second variation came within 10% of self-consistent runs for 56 of the 58 of those that had both."}, "notes": ["The anisotropy is for 0 K, and includes the dipolar energy. We haven't tested the orbital moments against measurements.", "An element's sites are numbered as they come in the structure.", "The remaining notes are on the crystal's structure and ground state.", "r²SCAN can give a metal moments that are too large, or that the real one lacks, and can choose the wrong order."], "values": {"anisotropy_constant_MJ_per_m3": -0.12, "anisotropy_energy_meV_per_magnetic_atom": -0.041, "easy_plane_at_right_angles_to": "c", "direction_is_clear_of_the_k_point_error": true, "spin_magnetisation_T": 0.15, "orbital_moments_μB": {"spins along c": {"Sc1": -0.009, "Sc2": -0.008, "Co": 0.046, "In": -0.003}, "spins along a": {"Sc1": -0.009, "Sc2": -0.004, "Co": 0.051, "In": -0.002}}}, "structure": {"cell": {"a": 3.228, "c": 10.332}, "sites": [["Sc", "1a", 0, 0, 0], ["Sc", "2g", 0, 0, 0.2959], ["Co", "2h", 0.5, 0.5, 0.1569], ["In", "1d", 0.5, 0.5, 0.5]], "relaxed_in": "r²SCAN", "starting_structure": "a calculated one from the Open Quantum Materials Database"}, "ground_state": {"method": "r²SCAN", "program": "dft", "energy_above_hull_meV_per_atom": 0, "magnetic_order": "ferromagnetic"}, "notes_on_the_results": {"notes": ["Spin–orbit coupling is added to the collinear state by second variation. In r²SCAN the spin moments within atomic spheres are Sc1 −0.32, Sc2 −0.19, Co 1.43, In 0.04 μB. The magnetic atoms are taken to be those of Co.", "The spins lie in the plane at right angles to c. Along c they cost 0.041 meV per magnetic atom more, so K = −0.122 MJ/m³, to within about 0.004 from the k-points and how they are summed.", "In meV per magnetic atom, the energy along a less that along c is made of −0.0367 from spin–orbit coupling in second variation with smearing, −0.0017 from removing the smearing and −0.0026 from the dipolar fields between the atoms (without a sample's shape). Half the change in each element's spin–orbit energy is Sc +0.0085, Co −0.0308, In −0.0138. That splits what two elements cause together equally between them, and would add up to the first part if second order were exact.", "Orbital moments are means over a site's atoms, projected on orthogonalised (Löwdin) atomic orbitals, in second variation, and positive where parallel to the atom's spin.", "The anisotropy field 2|K|/M would be 2.05 T, but no field, magnetic hardness or energy product is given as a value where μ₀M is under 0.2 T.", "The dipolar part is summed over the spin density of the run without spin–orbit coupling. It leaves out each atom's field on itself, taking an atom to be all the points that lie nearest to it. With touching spheres as the atoms, it would be −0.0025 meV per magnetic atom, in place of −0.0026.", "In its projected form, r²SCAN sees the spin density only along the direction that is being tested, so a tilt of the spins away from that direction has no exchange field.", "The finest k-mesh has 3,456 points. The directions' energies are summed on it by tetrahedra, which have no smearing but converge more slowly with the k-mesh. The density, the spin and orbital moments and the elements' shares have a Gaussian smearing of 0.1 eV. The PAW data and the cutoff, of 561 eV, are the defaults of the DFT code."]}, "run_times": {"this_property": ["r²SCAN single point (6 atoms, 432 k-points, spin-polarised): 54 s on 4 vCPUs (Intel Xeon).", "NumPy and SciPy, dipolar sum over the spin density: 7 s on 4 vCPUs (Intel Xeon).", "r²SCAN single point with force-theorem magnetic anisotropy, continued from the converged state (6 atoms, 432 k-points, 3,456-point k-mesh for the non-self-consistent bands, spin-polarised): 6.3 min on 4 vCPUs (Intel Xeon).", "Together these used 29 vCPU-minutes."]}}